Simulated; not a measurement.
{"formula": "Hf6NiBi2", "space_group": "P-62m", "property": "Bader charges", "method": {"name": "r²SCAN, with Bader's analysis of the density", "program": "our DFT code", "known_error": "In our tests on over 100 crystals, our DFT code's and VASP's mean charges of an element differed by 0.01 e in the median, and by about 0.3 e at most, in perchlorates, where our DFT code's match a calculation with all the electrons."}, "notes": ["Sites are numbered by element in the order of the structure's list, and are given only where an element's atoms differ by 0.05 e or more.", "A Bader charge is not an oxidation state: in a salt it's usually smaller, and in an alloy it also counts how the atoms share the space.", "Our own script averages the atoms' charges, and gives any maximum of the density on a bond between two like atoms of a non-metal or metalloid to those atoms.", "Electrons between the atoms, as in an electride, count as an atom's unless the density has a maximum there.", "The values leave out spin–orbit coupling."], "structure": {"cell": {"a": 7.776, "c": 3.664}, "sites": [["Hf", "3f", 0.3904, 0, 0], ["Hf", "3g", 0.7653, 0, 0.5], ["Ni", "1a", 0, 0, 0], ["Bi", "2d", "1/3", "2/3", 0.5]], "relaxed_in": "r²SCAN", "starting_structure": "a calculated one from the Materials Project"}, "values": {"mean_charges_e": {"Hf": 0.91, "Ni": -2.11, "Bi": -1.66}, "charges_of_unlike_sites_e": {"Hf1": 0.86, "Hf2": 0.95}, "mean_basin_volumes_Å3": {"Hf": 18.4, "Ni": 20.2, "Bi": 30.7}}, "ground_state": {"method": "r²SCAN", "program": "our DFT code", "energy_above_hull_meV_per_atom": 0, "magnetic_order": "none"}, "run_times": {"this_property": ["Our DFT code, r²SCAN single point with Bader charges (9 atoms, 686 k-points): 81 s on 4 vCPUs (AMD EPYC)."]}}